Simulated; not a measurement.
{"formula": "CaLa5Y6", "space_group": "C2/m", "property": "surface energy and work function", "of": {"face": "(0 0 1)", "terminations": ["3 Y, with 3 La at 1.56 Å beneath it as cut", "CaLa2, with 3 Y at 1.60 Å beneath it as cut"]}, "method": {"name": "r²SCAN on a slab", "program": "dft", "known_error": "In our r²SCAN tests on four faces of Fe and Ni, work functions were 0.25 to 1.0 eV too low, and Fe's mean surface energy matched measurement; other magnets' are untested."}, "notes": ["The slab was started in the crystal's magnetic order, and no other was tried at the face.", "The surface stress is rough: in our test on one face of a metal, it went from 0.8 to 1.9 N/m with the mesh and the thickness.", "The slab's two sides differ, so its energy and stress are their means, and any pair of numbers is in the order of the terminations.", "The slab is bare and stoichiometric. A learned potential (PET-OMat) chose its cut and starting positions, from which r²SCAN relaxed it, with its middle held. A reconstruction may have been missed, and no other thickness was tried.", "The remaining notes are on the crystal's structure and ground state.", "r²SCAN can give a metal moments that are too large, or that the real one lacks, and can choose the wrong order."], "values": {"mean_surface_energy_J_per_m2": 0.93, "work_function_eV": [3.06, 2.7], "mean_tensile_surface_stress_averaged_over_directions_N_per_m": 0.5, "outer_atoms_move_out_from_slab_middle_A": [{"Y": -0.23}, {"Ca": 0.02, "La": -0.09}]}, "structure": {"cell": {"a": 12.317, "b": 11.11, "c": 6.407, "beta": 100.04}, "sites": [["Ca", "2a", 0, 0, 0], ["La", "2d", 0, 0.5, 0.5], ["La", "4g", 0, 0.3383, 0], ["La", "4h", 0, 0.1676, 0.5], ["Y", "4i", 0.2484, 0, 0.746], ["Y", "8j", 0.2459, 0.3321, 0.7474]], "relaxed_in": "r²SCAN", "starting_structure": "a calculated one from the Alexandria database", "slab": {"atoms": 24, "thickness_A": 12.6, "surface_cell": {"a": 8.29, "b": 8.29, "gamma": 95.9}}}, "ground_state": {"method": "r²SCAN", "program": "dft", "energy_above_hull_meV_per_atom": 44, "magnetic_order": "antiferromagnetic"}, "notes_on_the_results": {"notes": ["The cut breaks 8.8 La–Y (3.68 to 3.77 Å), 8.8 Y–Y (3.70 to 3.73 Å), 5.8 La–La (3.67 to 3.72 Å), 4.4 Ca–Y (3.71 to 3.76 Å) and 2.9 Ca–La (3.71 Å) bonds per nm², for the two new faces together.", "Another cut of this face gives 0.92 J/m²."]}, "run_times": {"this_property": ["The learned potential PET-OMat, first guess at the structure, which DFT may not use (12 atoms): 12 s on 4 vCPUs (AMD EPYC).", "The learned potential PET-OMat, screening and relaxations of candidate slabs, 4 runs (at most 96 atoms): from 31 s (1 face) to 3.8 min (16 faces) on 16 vCPUs, summing to 5.6 min.", "r²SCAN relaxation in a fixed cell, 5 runs (spin-polarised, cell with vacuum): from 8.9 min (24 atoms, 30 k-points, 5 steps) to 1.9 h (48 atoms, 12 k-points, 16 steps) on 16 vCPUs, summing to 2.9 h.", "r²SCAN single point, 9 runs (spin-polarised): from 3.1 min (12 atoms, 539 k-points) to 31 min (48 atoms, 25 k-points, cell with vacuum) on 16 vCPUs, summing to 2.4 h.", "r²SCAN single point, with its SCF unconverged, 2 runs (48 atoms, 35 k-points, spin-polarised, cell with vacuum): 2.3 to 3.4 h each on 32 vCPUs (Intel Xeon).", "r²SCAN single point, out of memory (48 atoms, 35 k-points, spin-polarised, cell with vacuum): 5 s on 32 vCPUs (Intel Xeon).", "Together these used 270 vCPU-hours.", "These runs were for 5 cuts of its faces together."]}}